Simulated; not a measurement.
{"formula": "AgMnSe2", "space_group": "P-3m1", "property": "magnetocrystalline anisotropy and orbital moments", "method": {"name": "r²SCAN with spin–orbit coupling, in the projected form, by second variation, summed by tetrahedra", "program": "dft", "known_error": "On 20 ferromagnetic metals in our tests, given their measured structures and orders, it had the measured easy direction for 16 and the anisotropy constant within a factor of two for 10, but another order can reverse its sign. r²SCAN has no unique form for spins that can tilt. On 60 random magnets with small cells, in the DFT code but with smearing, older PAW data and coarser k-meshes, the spin–orbit part in its multicollinear form, which we trust less, differed from the projected form's by a median of 21%, and had the other sign for 6. In the projected form, second variation came within 10% of self-consistent runs for 56 of the 58 of those that had both."}, "notes": ["The anisotropy is for 0 K, and includes the dipolar energy. We haven't tested the orbital moments against measurements.", "The remaining notes are on the crystal's structure and ground state.", "Without a U, r²SCAN can turn an insulating sulfide or selenide with moments into a metal, as r²SCAN did GaV₄S₈ in our tests, though most such metals had no gap in HSE06 either.", "r²SCAN can give a metal moments that are too large, or that the real one lacks, and can choose the wrong order."], "caution": "The crystal's structure or ground state is in some doubt; see the notes after the results.", "values": {"anisotropy_constant_MJ_per_m3": -1.1, "anisotropy_energy_meV_per_magnetic_atom": -0.56, "easy_plane_at_right_angles_to": "c", "direction_is_clear_of_the_k_point_error": true, "field_that_turns_it_out_of_the_plane_T": 4.8, "spin_magnetisation_T": 0.57, "orbital_moments_μB": {"spins along c": {"Ag": 0.006, "Mn": 0.018, "Se": 0.014}, "spins along a": {"Ag": 0.007, "Mn": 0.018, "Se": 0.016}}}, "structure": {"cell": {"a": 3.82, "c": 6.427}, "sites": [["Ag", "1a", 0, 0, 0], ["Mn", "1b", 0, 0, 0.5], ["Se", "2d", "1/3", "2/3", 0.2766]], "relaxed_in": "r²SCAN", "starting_structure": "a calculated one from the Alexandria database"}, "ground_state": {"method": "r²SCAN", "program": "dft", "energy_above_hull_meV_per_atom": 26, "magnetic_order": "ferromagnetic"}, "notes_on_the_results": {"notes": ["Spin–orbit coupling is added to the collinear state by second variation. In r²SCAN the spin moments within atomic spheres are Ag −0.04, Mn 4.07, Se −0.11 μB.", "The spins lie in the plane at right angles to c. Along c they cost 0.56 meV per magnetic atom more, so K = −1.10 MJ/m³, to within about 0.11 from the k-points and how they are summed.", "In meV per magnetic atom, the energy along a less that along c is made of −0.375 from spin–orbit coupling in second variation with smearing, −0.116 from removing the smearing and −0.066 from the dipolar fields between the atoms (without a sample's shape). Half the change in each element's spin–orbit energy is Ag +0.050, Mn −0.006, Se −0.417. That splits what two elements cause together equally between them, and would add up to the first part if second order were exact.", "Orbital moments are means over a site's atoms, projected on orthogonalised (Löwdin) atomic orbitals, in second variation, and positive where parallel to the atom's spin.", "As a magnet it has no easy axis, and so no magnetic hardness.", "The dipolar part is summed over the spin density of the run without spin–orbit coupling. It leaves out each atom's field on itself, taking an atom to be all the points that lie nearest to it.", "In its projected form, r²SCAN sees the spin density only along the direction that is being tested, so a tilt of the spins away from that direction has no exchange field.", "The finest k-mesh has 15,552 points. The directions' energies are summed on it by tetrahedra, which have no smearing but converge more slowly with the k-mesh. The density, the spin and orbital moments and the elements' shares have a Gaussian smearing of 0.1 eV. The PAW data and the cutoff, of 528 eV, are the defaults of the DFT code.", "The remaining notes are on the crystal's structure and ground state.", "The Mn ions lie on a symmetry axis and, by a rough count from the net moment, may have their d level partly filled, and no run started from a Jahn–Teller distortion that alternates from ion to ion. So r²SCAN could have missed a gap that needs such a distortion, or an order of the orbitals or charges."]}, "run_times": {"this_property": ["r²SCAN single point (4 atoms, 576 k-points, spin-polarised): 26 s on 4 vCPUs (Intel Xeon).", "NumPy and SciPy, dipolar sum over the spin density: 2 s on 4 vCPUs (Intel Xeon).", "r²SCAN single point with force-theorem magnetic anisotropy, continued from the converged state, 2 runs (4 atoms, 576 k-points, spin-polarised): 2.6 min (4,608-point k-mesh for the non-self-consistent bands) and 5.9 min (15,552-point k-mesh for the non-self-consistent bands) on 4 vCPUs (Intel Xeon).", "Together these used 36 vCPU-minutes."]}}